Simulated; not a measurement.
{"conductor": "W (bcc)", "boundary": "Σ3 (111)[1-10] symmetric tilt boundary", "disorientation_deg": 60.0, "guest": "Mo", "series": ["The resistance that guests add to the Σ3 (111)[1-10] symmetric tilt boundary of W (bcc)", "The resistance that Mo adds to conductors' grain boundaries"], "method": "Landauer transmission at zero bias between two semi-infinite perfect crystals, from plane-wave PAW DFT in our DFT code, in r²SCAN, PBEsol, LAK (the meta-GGA of Lebeda, Aschebrock and Kümmel) and PBEsol+SOC (with spin–orbit coupling), all on one structure. The junction's potential comes from a slab of 53 atoms, with about 15 Å or more of each crystal, k-points that span 38 Å or more, a Gaussian smearing of 0.1 eV and no search for lower electronic states. Each crystal's potential comes from a bulk run of its own. The plane waves fade out smoothly around 450 eV in r²SCAN, 330 eV in PBEsol, 570 eV in LAK and 330 eV in PBEsol+SOC. The conductance per area, G, is averaged over the electrons' energies at 300 K, with the atoms at rest, and is summed over 1,631 inequivalent k-points in r²SCAN, which the program refined. With G₁ and G₂ the perfect crystals' ballistic conductances, the specific resistance is 1/G − (1/G₁ + 1/G₂)/2, a formula that takes the arriving electrons' directions to be randomised. 1 fΩ m² is 10⁻¹⁵ Ω m². Those sizes and methods are of the cell with 5.75 guests per nm². The clean boundary has the same cutoffs, in its own repeat.", "structure_found_by": "The clean boundary is flat, ordered and at 0 K. 3,312 trials on interatomic potentials, ranked by the learned potential PET-MAD, proposed its forms. r²SCAN relaxed the best in a periodic bicrystal, whose boundaries are about 14 Å apart, and this is the lowest that ended soundly, or the simplest that ties with it. It was then set between two perfect crystals at r²SCAN's lattice, which were held at the offset of that bicrystal's grains, and r²SCAN relaxed the 20 Å between them again, in a slab with about 7 Å or more of each. At 1.44 guests per nm², a learned potential proposed the guest's sites, r²SCAN relaxed 6 of them, and the lowest sound one was taken. Each denser cell starts from that site in a smaller repeat, with no new search, so it needn't be the lowest form at its coverage, and whether it would form wasn't calculated. Every cell was relaxed as a bicrystal with guests at one of its two boundaries, whose grains could part and slide, and then between perfect crystals as the clean one was. The guests are an ordered array, and not a random one. The dilute guest had no moment over 0.1 μB, so no cell has spin.", "tests": "On 15 ordered grain boundaries in 11 conductors, 25 Å of each crystal in the slab changed the resistance by at most 0.5%. Relaxing a region about 10 Å thicker around each of those boundaries changed its resistance by at most 2%. As a second code, SIESTA with TBtrans repeated 200 of our smaller ordered boundaries in PBEsol, on the same structures and by the same formula. Of those, 95 had a guest, and 183 were drawn at random. It gave no result on 2 more. Our DFT code's whole resistance differed from SIESTA's by a median 1.3%, and by at most 20%. In seven null tests, in which the guest was the host's own atom in a shaken supercell, the resistance came within 1.5% of the clean boundary's, and our margin for a real change is twice that. Without the refined run, what the guests add in the main method moved by a median 0.2% of the clean boundary's resistance, and by at most 3%, in 51 cells of 19 cases. A null test at copper's coherent twin was then 3.6% off, so without that run the margin is 7% at a boundary that reflects under a tenth.", "lab_check": "We found no usable measurement of what a known amount of an impurity adds to a boundary's resistance. On elemental metals' clean boundaries this method missed its lab check, as in earlier studies, since real polycrystals resisted up to several times as much.", "the_dilute_site": {"about": "In r²SCAN, PBEsol and RPBE, on r²SCAN's structures, scaled to each method's lattice, at a fixed length and at 0 K. A negative energy favours the boundary over the guest's lowest site in the bulk. In 20 tests, twice the area moved such an energy by about 0.04 eV on average (3 to 6% of the mean size), and by 0.2 eV at most. The lab check above isn't of these energies.", "sort": "in place of W", "distance_from_the_boundary's_plane_A": 1.99, "segregation_energy_eV": {"r²SCAN": -0.13, "PBEsol": -0.11, "RPBE": -0.11}}, "by_coverage": [{"guests_per_nm2": 1.44, "guests'_spacing_along_their_rows_and_between_those_A": [9.0, 7.7], "doubts": ["Some of these results are doubtful; see the notes after them."], "results": {"r²SCAN": {"specific_resistance_fOhm_m2": 1.47, "conductance_per_fOhm_m2": 0.3768, "perfect_crystal's_ballistic_conductance_per_fOhm_m2": 0.846, "percent_of_channels_reflected": 55.4, "program's_estimate_of_the_k_sum's_error_in_the_conductance_percent": 0.9}, "PBEsol": {"specific_resistance_fOhm_m2": 1.42, "conductance_per_fOhm_m2": 0.4011, "perfect_crystal's_ballistic_conductance_per_fOhm_m2": 0.929, "percent_of_channels_reflected": 56.8, "program's_estimate_of_the_k_sum's_error_in_the_conductance_percent": 0.8}, "LAK": {"specific_resistance_fOhm_m2": 1.68, "conductance_per_fOhm_m2": 0.3292, "perfect_crystal's_ballistic_conductance_per_fOhm_m2": 0.737, "percent_of_channels_reflected": 55.3, "program's_estimate_of_the_k_sum's_error_in_the_conductance_percent": 0.9}, "PBEsol+SOC": {"specific_resistance_fOhm_m2": 1.46, "conductance_per_fOhm_m2": 0.3671, "perfect_crystal's_ballistic_conductance_per_fOhm_m2": 0.791, "percent_of_channels_reflected": 53.6, "program's_estimate_of_the_k_sum's_error_in_the_conductance_percent": 0.9}}, "clean_boundary's_specific_resistance_fOhm_m2": {"r²SCAN": 1.47, "PBEsol": 1.41, "LAK": 1.67, "PBEsol+SOC": 1.44}, "added_resistance_fOhm_m2": {"r²SCAN": 0.0, "PBEsol": 0.01, "LAK": 0.01, "PBEsol+SOC": 0.02}, "added_as_percent_of_the_clean": {"r²SCAN": 0, "PBEsol": 0, "LAK": 0, "PBEsol+SOC": 1}, "agreement": "The change is within our margin of 3% in every method.", "in_r²SCAN": {"guest's_neighbours_within_1.25_times_its_shortest_bonds_A": {"W": [2.69, 2.69, 2.69, 2.74, 2.74, 2.74, 2.75, 3.19, 3.19, 3.19, 3.27, 3.27, 3.27]}, "widening_over_the_clean_boundary_A": 0.0, "grains'_slide_from_the_start_A": 0.0, "largest_change_in_a_distance_under_3.5_A_from_the_start_A": 0.01, "guest's_Bader_charge_e": 0.17}, "notes_on_the_results": {"doubts": ["In r²SCAN and PBEsol and LAK and PBEsol+SOC this cell or the clean one lacks the second, refined self-consistent run, so their difference is less sure."]}}, {"guests_per_nm2": 2.87, "guests'_spacing_along_their_rows_and_between_those_A": [4.5, 7.8], "doubts": ["Some of these results are doubtful; see the notes after them."], "results": {"r²SCAN": {"specific_resistance_fOhm_m2": 1.47, "conductance_per_fOhm_m2": 0.377, "perfect_crystal's_ballistic_conductance_per_fOhm_m2": 0.845, "percent_of_channels_reflected": 55.4, "program's_estimate_of_the_k_sum's_error_in_the_conductance_percent": 0.8}, "PBEsol": {"specific_resistance_fOhm_m2": 1.41, "conductance_per_fOhm_m2": 0.4019, "perfect_crystal's_ballistic_conductance_per_fOhm_m2": 0.93, "percent_of_channels_reflected": 56.8, "program's_estimate_of_the_k_sum's_error_in_the_conductance_percent": 0.9}, "LAK": {"specific_resistance_fOhm_m2": 1.68, "conductance_per_fOhm_m2": 0.3289, "perfect_crystal's_ballistic_conductance_per_fOhm_m2": 0.737, "percent_of_channels_reflected": 55.4, "program's_estimate_of_the_k_sum's_error_in_the_conductance_percent": 0.7}, "PBEsol+SOC": {"specific_resistance_fOhm_m2": 1.47, "conductance_per_fOhm_m2": 0.3657, "perfect_crystal's_ballistic_conductance_per_fOhm_m2": 0.792, "percent_of_channels_reflected": 53.8, "program's_estimate_of_the_k_sum's_error_in_the_conductance_percent": 0.8}}, "clean_boundary's_specific_resistance_fOhm_m2": {"r²SCAN": 1.47, "PBEsol": 1.41, "LAK": 1.67, "PBEsol+SOC": 1.44}, "added_resistance_fOhm_m2": {"r²SCAN": 0.0, "PBEsol": 0.0, "LAK": 0.01, "PBEsol+SOC": 0.03}, "added_as_percent_of_the_clean": {"r²SCAN": 0, "PBEsol": 0, "LAK": 0, "PBEsol+SOC": 2}, "agreement": "The change is within our margin of 3% in every method.", "in_r²SCAN": {"guest's_neighbours_within_1.25_times_its_shortest_bonds_A": {"W": [2.69, 2.69, 2.69, 2.74, 2.74, 2.74, 2.75, 3.19, 3.19, 3.19, 3.27, 3.27, 3.28]}, "widening_over_the_clean_boundary_A": -0.02, "grains'_slide_from_the_start_A": 0.02, "largest_change_in_a_distance_under_3.5_A_from_the_start_A": 0.05, "guest's_Bader_charge_e": 0.18}, "notes_on_the_results": {"doubts": ["In r²SCAN and PBEsol and LAK and PBEsol+SOC this cell or the clean one lacks the second, refined self-consistent run, so their difference is less sure."]}}, {"guests_per_nm2": 5.75, "guests'_spacing_along_their_rows_and_between_those_A": [4.5, 3.9], "doubts": ["Some of these results are doubtful; see the notes after them."], "results": {"r²SCAN": {"specific_resistance_fOhm_m2": 1.47, "conductance_per_fOhm_m2": 0.3773, "perfect_crystal's_ballistic_conductance_per_fOhm_m2": 0.845, "percent_of_channels_reflected": 55.3, "program's_estimate_of_the_k_sum's_error_in_the_conductance_percent": 0.7}, "PBEsol": {"specific_resistance_fOhm_m2": 1.41, "conductance_per_fOhm_m2": 0.402, "perfect_crystal's_ballistic_conductance_per_fOhm_m2": 0.93, "percent_of_channels_reflected": 56.8, "program's_estimate_of_the_k_sum's_error_in_the_conductance_percent": 0.9}, "LAK": {"specific_resistance_fOhm_m2": 1.67, "conductance_per_fOhm_m2": 0.3304, "perfect_crystal's_ballistic_conductance_per_fOhm_m2": 0.739, "percent_of_channels_reflected": 55.3, "program's_estimate_of_the_k_sum's_error_in_the_conductance_percent": 0.8}, "PBEsol+SOC": {"specific_resistance_fOhm_m2": 1.49, "conductance_per_fOhm_m2": 0.3625, "perfect_crystal's_ballistic_conductance_per_fOhm_m2": 0.791, "percent_of_channels_reflected": 54.2, "program's_estimate_of_the_k_sum's_error_in_the_conductance_percent": 0.8}}, "clean_boundary's_specific_resistance_fOhm_m2": {"r²SCAN": 1.47, "PBEsol": 1.41, "LAK": 1.67, "PBEsol+SOC": 1.44}, "added_resistance_fOhm_m2": {"r²SCAN": 0.0, "PBEsol": 0.0, "LAK": 0.0, "PBEsol+SOC": 0.05}, "added_as_percent_of_the_clean": {"r²SCAN": 0, "PBEsol": 0, "LAK": 0, "PBEsol+SOC": 4}, "agreement": "The change is within our margin of 3% in some of the methods.", "in_r²SCAN": {"guest's_neighbours_within_1.25_times_its_shortest_bonds_A": {"W": [2.69, 2.69, 2.69, 2.74, 2.74, 2.74, 2.74, 3.19, 3.19, 3.19, 3.26, 3.27, 3.27]}, "widening_over_the_clean_boundary_A": -0.03, "grains'_slide_from_the_start_A": 0.01, "largest_change_in_a_distance_under_3.5_A_from_the_start_A": 0.05, "guest's_Bader_charge_e": 0.18}, "notes_on_the_results": {"doubts": ["In r²SCAN and PBEsol and LAK and PBEsol+SOC this cell or the clean one lacks the second, refined self-consistent run, so their difference is less sure."]}}], "the_boundary": {"about": "In r²SCAN, for the clean boundary in the periodic bicrystal. A bond joins atoms within 3.83 Å. An atom is disturbed if its neighbours lie, as a root mean square, over a tenth of the shortest bond from their places in either grain.", "lattice_constants_A": [3.169, 3.169, 3.169], "energy_J_m2": 2.584, "excess_volume_A3_per_A2": 0.36, "repeat's_area_A2": 17.4, "the_boundary's_plane_is": "a mirror", "disturbed_atoms_per_nm2": 28.7, "net_bonds_missing_per_nm2": 23.0, "shortest_distances_A": {"bicrystal": {"W–W": 2.49}, "bulk": {"W–W": 2.74}}}, "structure_at_5.75_guests_per_nm2": {"guest's_place_among_the_atoms_between_counted_from_0": 8, "repeat_in_the_plane_A": [[4.4816, 0.0, 0.0], [2.2408, 3.8812, 0.0]], "lower_crystal": {"fills_the_heights_below_A": 4.3, "vectors_A": [[2.2408, -3.8812, 0.0], [4.4816, 0.0, 0.0], [2.2408, -1.2937, 0.9148]], "atoms_A": [["W", 2.231, 1.298, 7.502]]}, "atoms_between_A": [["W", 2.231, 1.298, 4.757], ["W", 4.471, 0.005, 5.672], ["W", 4.471, 2.592, 6.581], ["W", 2.23, 1.299, 7.495], ["W", 4.471, 0.005, 8.426], ["W", 4.471, 2.593, 9.345], ["W", 2.23, 1.299, 10.223], ["W", 4.47, 0.005, 11.198], ["Mo", 4.47, 2.593, 12.088], ["W", 2.229, 1.3, 12.823], ["W", 4.466, 0.009, 14.082], ["W", 2.222, 1.306, 15.305], ["W", 4.463, 2.599, 16.069], ["W", 4.462, 0.012, 16.967], ["W", 2.222, 1.306, 17.927], ["W", 4.462, 2.6, 18.814], ["W", 4.462, 0.012, 19.73], ["W", 2.221, 1.306, 20.662], ["W", 4.462, 2.6, 21.574], ["W", 4.462, 0.013, 22.485], ["W", 2.221, 1.306, 23.398]], "upper_crystal": {"fills_the_heights_above_A": 23.857, "vectors_A": [[-2.2408, 3.8812, 0.0], [-4.4816, 0.0, 0.0], [-2.2408, 1.2937, 0.9148]], "atoms_A": [["W", 2.221, 1.306, 20.655]]}}, "run_times": ["r²SCAN relaxation between two leads, in our DFT code, 2 runs (37 atoms): 25 to 198 s each on 16 vCPUs (AMD EPYC, Intel Xeon Platinum 8259CL).", "r²SCAN relaxation of a bicrystal and its third vector, in our DFT code, 2 runs (120 atoms): 61 to 300 s each on 32 vCPUs (AMD EPYC 9755, Intel Xeon).", "r²SCAN relaxation between two leads, in our DFT code, 2 runs (74 to 148 atoms): 101 to 215 s each on 32 vCPUs (AMD EPYC).", "r²SCAN transmission in our DFT code, 2 runs (106 to 212 atoms): 2,481 to 5,776 s each on 32 vCPUs (AMD EPYC).", "PBEsol transmission in our DFT code, 2 runs (106 to 212 atoms): 1,731 to 7,033 s each on 32 vCPUs (AMD EPYC).", "LAK transmission in our DFT code, 2 runs (106 to 212 atoms): 2,274 to 20,304 s each on 32 vCPUs (AMD EPYC).", "PBEsol+SOC transmission in our DFT code, 2 runs (106 to 212 atoms): 996 to 2,625 s each on one H100.", "r²SCAN transmission in our DFT code, 2 runs (53 atoms): 954 to 2,652 s each on 16 vCPUs (Intel Xeon).", "PBEsol transmission in our DFT code, 2 runs (53 atoms): 243 to 1,059 s each on 16 vCPUs (AMD EPYC 9755, Intel Xeon 6975P-C).", "LAK transmission in our DFT code, 2 runs (53 atoms): 334 to 2,374 s each on 16 vCPUs (Intel Xeon).", "PBEsol+SOC transmission in our DFT code, 2 runs (53 atoms): 1,162 to 2,340 s each on 32 vCPUs (AMD EPYC, Intel Xeon).", "r²SCAN relaxation of a bicrystal and its third vector, in our DFT code, 4 runs (30 to 60 atoms): 9 to 142 s each on 16 vCPUs (AMD EPYC, Intel Xeon, Intel Xeon 6975P-C, Intel Xeon Platinum 8259CL)."]}